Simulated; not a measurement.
{"formula": "Sr3Pt7Ga2", "space_group": "R-3m", "property": "electric field gradients and quadrupole couplings", "method": {"name": "r²SCAN", "program": "dft", "known_error": "These runs use's own PAW data, which differ from the ground state's."}, "notes": ["The gradients are for atoms at rest. Vzz is the tensor's principal value of largest size. A coupling is the size of eQVzz/h, for the isotope's tabulated quadrupole moment Q (Stone, IAEA, INDC(NDS)-0833, 2021). A site's number counts its element's sites in the structure's order.", "Spin–orbit coupling is left out, which can move the gradients at and beside Pt. In our tests it moved some heavy elements' by next to nothing, and Bi's in Bi₂Se₃ by over half."], "caution": "Some of these results are doubtful; see the notes after them.", "structure": {"cell": {"a": 5.631, "c": 25.237}, "sites": [["Sr", "3a", 0, 0, 0], ["Sr", "6c", 0, 0, 0.1412], ["Pt", "3b", 0, 0, 0.5], ["Pt", "18h", 0.166, 0.834, 0.4104], ["Ga", "6c", 0, 0, 0.3326]], "relaxed_in": "r²SCAN", "starting_structure": "a guess, made by putting other elements into a structure that a learned potential had relaxed, and scaling its cell"}, "values": {"sites": {"Sr1": {"Vzz_1e21_V_per_m2": 4.55, "asymmetry": 0.0, "isotope": "87Sr", "quadrupole_coupling_size_MHz": 33.5, "highest_NQR_line_MHz": 5.59}, "Sr2": {"Vzz_1e21_V_per_m2": -0.05, "asymmetry": 0.0, "isotope": "87Sr", "quadrupole_coupling_size_MHz": 0.405, "highest_NQR_line_MHz": 0.067}, "Pt1": {"Vzz_1e21_V_per_m2": -19.7, "asymmetry": 0.0, "Vzz_axis": "along c"}, "Pt2": {"Vzz_1e21_V_per_m2": -22.7, "asymmetry": 0.26, "Vzz_axis": "at 41° to its shortest bond (to Ga)"}, "Ga": {"Vzz_1e21_V_per_m2": -8.1, "asymmetry": 0.0, "isotope": "69Ga", "quadrupole_coupling_size_MHz": 33.5, "highest_NQR_line_MHz": 16.7}}}, "ground_state": {"method": "r²SCAN", "program": "dft", "energy_above_hull_meV_per_atom": 3, "magnetic_order": "none"}, "notes_on_the_results": {"notes": ["By Löwdin's projections in the DFT code, Pt1's d orbitals hold 9.05 electrons, and dxy + dx²−y² − (dxz + dyz)/2 − dz² is +0.16, with z along the axis of Vzz; Pt2's d orbitals hold 9.03 electrons, and dxy + dx²−y² − (dxz + dyz)/2 − dz² is +0.13, with z along the axis of Vzz. These counts move charge from anions to cations, so they compare only between sites with like neighbours, and to about 0.03 electron. A positive imbalance makes Vzz more positive, but uneven p orbitals, which aren't counted, often outweigh it.", "The gradient at Pt1 and Pt2 is what is left of large parts that cancel.", "At Sr1, Sr2 and Ga, a coarser mesh of k-points may change the gradient by up to a quarter, or by 0.04 × 10²¹ V/m² where it is small.", "We haven't compared a gradient at Pt1 and Pt2 with measurement, so the known error doesn't cover it."]}, "run_times": {"this_property": ["r²SCAN single point with electric field gradients (12 atoms, 864 k-points): 55 s on 4 vCPUs (Intel Xeon).", "r²SCAN single point with electric field gradients on a coarser k-mesh as a check (12 atoms, 392 k-points): 51 s on 4 vCPUs (Intel Xeon).", "r²SCAN single point (12 atoms, 392 k-points): 54 s on 4 vCPUs (Intel Xeon).", "Together these used 11 vCPU-minutes."]}}